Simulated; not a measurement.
{"series": "Cu (in place of Co) paired with another guest in fcc-Co", "what_changes": "the other guest", "about": "These values are gathered from the members' own records, and the series may have further members that aren't given here. A pair of members is compared in the methods that have both. The methods disagree on it if two put it in opposite orders, each by more than any stated margin, and it's otherwise too close to tell if one is within that margin. Signs are counted likewise. A percentage is null where the mean size is within the margin. Agreement between methods doesn't show that they're right.", "quantities": [{"quantity": "the greatest binding energy among the forms calculated, positive where the two attract, in eV", "methods_and_checks": ["Plane-wave PAW DFT in VASP 6.6.1, at 0 K and with no zero-point energy, in one periodic supercell of the ideal crystal. The learned potential PET-MAD proposed starts, and r²SCAN relaxed them. PBEsol and RPBE are single points on those structures, scaled to each one's own volume, and might themselves prefer others. All three share r²SCAN's corrections for a denser k-mesh and for elastic images. Against five measured pairs of substitutional metals in Cu and Ag, r²SCAN's mean error is 0.03 eV (29%), and it missed our mark on their differences, so close members may be out of order. It binds six measured pairs with interstitial guests in Nb and Ta 8 to 80% too weakly, which met our mark for two interstitials, and missed it for an interstitial with a substitutional guest. Compounds haven't been checked. In three tests in Al and Cu, a larger cell moved r²SCAN's values by 0.001 to 0.08 eV (2 to 60%). r²SCAN overstates cobalt's moment, which may shift these energies. In this host it often binds close pairs with C or N far more strongly than the other two methods, by enough to change the sign."], "members": [{"member": "C (between the sites)", "note": "r²SCAN's are 3.04 Å apart. Its own record lists doubts.", "r²SCAN": 0.055, "PBEsol": 0.047, "RPBE": 0.048}, {"member": "O (between the sites)", "note": "r²SCAN's are 3.05 Å apart. Its own record lists doubts.", "r²SCAN": 0.051, "PBEsol": 0.066, "RPBE": 0.072}], "agreement": {"margin": 0.02, "all methods": {"on_each_member's_sign": {"agree": 2, "disagree": 0}, "on_each_pair's_order": {"agree": 0, "disagree": 0, "too_close_to_tell": 1}}, "PBEsol against r²SCAN": {"on_each_member's_sign": {"agree": 2, "disagree": 0}, "on_each_pair's_order": {"agree": 0, "disagree": 0, "too_close_to_tell": 1}, "mean_difference": 0.0035, "mean_absolute_difference_as_percent_of_the_mean_size": 21.7, "mean_absolute_difference_in_changes_between_members_as_percent_of_their_mean_size": null}, "RPBE against r²SCAN": {"on_each_member's_sign": {"agree": 2, "disagree": 0}, "on_each_pair's_order": {"agree": 0, "disagree": 0, "too_close_to_tell": 1}, "mean_difference": 0.007, "mean_absolute_difference_as_percent_of_the_mean_size": 26.4, "mean_absolute_difference_in_changes_between_members_as_percent_of_their_mean_size": null}}}, {"quantity": "the binding energy of the closest form calculated (r²SCAN's lowest of any within 0.15 Å of the least distance), positive where the two attract, in eV", "methods_and_checks": ["Plane-wave PAW DFT in VASP 6.6.1, at 0 K and with no zero-point energy, in one periodic supercell of the ideal crystal. The learned potential PET-MAD proposed starts, and r²SCAN relaxed them. PBEsol and RPBE are single points on those structures, scaled to each one's own volume, and might themselves prefer others. All three share r²SCAN's corrections for a denser k-mesh and for elastic images. Against five measured pairs of substitutional metals in Cu and Ag, r²SCAN's mean error is 0.03 eV (29%), and it missed our mark on their differences, so close members may be out of order. It binds six measured pairs with interstitial guests in Nb and Ta 8 to 80% too weakly, which met our mark for two interstitials, and missed it for an interstitial with a substitutional guest. Compounds haven't been checked. In three tests in Al and Cu, a larger cell moved r²SCAN's values by 0.001 to 0.08 eV (2 to 60%). r²SCAN overstates cobalt's moment, which may shift these energies. In this host it often binds close pairs with C or N far more strongly than the other two methods, by enough to change the sign."], "members": [{"member": "C (between the sites)", "note": "r²SCAN's are 1.93 Å apart. Its own record lists doubts.", "r²SCAN": -0.012, "PBEsol": -0.31, "RPBE": -0.257}, {"member": "O (between the sites)", "note": "r²SCAN's are 2.00 Å apart. Its own record lists doubts.", "r²SCAN": -0.016, "PBEsol": -0.158, "RPBE": -0.096}], "agreement": {"margin": 0.02, "all methods": {"on_each_member's_sign": {"agree": 0, "disagree": 0, "too_close_to_tell": 2}, "on_each_pair's_order": {"agree": 0, "disagree": 0, "too_close_to_tell": 1}}, "PBEsol against r²SCAN": {"on_each_member's_sign": {"agree": 0, "disagree": 0, "too_close_to_tell": 2}, "on_each_pair's_order": {"agree": 0, "disagree": 0, "too_close_to_tell": 1}, "mean_difference": -0.22, "mean_absolute_difference_as_percent_of_the_mean_size": null, "mean_absolute_difference_in_changes_between_members_as_percent_of_their_mean_size": null}, "RPBE against r²SCAN": {"on_each_member's_sign": {"agree": 0, "disagree": 0, "too_close_to_tell": 2}, "on_each_pair's_order": {"agree": 0, "disagree": 0, "too_close_to_tell": 1}, "mean_difference": -0.163, "mean_absolute_difference_as_percent_of_the_mean_size": null, "mean_absolute_difference_in_changes_between_members_as_percent_of_their_mean_size": null}}}]}